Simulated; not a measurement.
{"formula": "SrZnV2O7", "space_group": "P2_1/c", "property": "band gap under pressure", "method": {"name": "r²SCAN, from cells of slightly less and more volume with the shape and atoms relaxed, at 0 K", "program": "dft", "known_error": "In our tests of r²SCAN on nine mostly stiff crystals without moments, the gap's dE/d ln V was on average 1.0 eV from the measured one and its dE/dP 7 meV per GPa, though a soft crystal's error per GPa can be many times that."}, "notes": ["The remaining notes are on the crystal's structure and ground state.", "In our tests on thirteen oxides of pentavalent V, the gap in r²SCAN was from 13% narrower than the measured one to 30% wider, and more often wider."], "caution": "Some of these results are doubtful; see the notes after them.", "values": {"gap_slope_with_pressure_meV_per_GPa": 11.8, "gap_slope_with_log_volume_eV": -0.98, "least_direct_gap_slope_with_log_volume_eV": -1.09, "hydrostatic_bulk_modulus_GPa": 82.6}, "structure": {"cell": {"a": 7.443, "b": 6.67, "c": 13.38, "beta": 117.52}, "sites": [["Sr", "4e", 0.2281, 0.1494, 0.4766], ["Zn", "4e", 0.2093, 0.1088, 0.7329], ["V", "4e", 0.2177, 0.6553, 0.4614], ["V", "4e", 0.3059, 0.5895, 0.7204], ["O", "4e", 0.0168, 0.6789, 0.9202], ["O", "4e", 0.1696, 0.6978, 0.1938], ["O", "4e", 0.2004, 0.0278, 0.8703], ["O", "4e", 0.2283, 0.0872, 0.2819], ["O", "4e", 0.2541, 0.5068, 0.5805], ["O", "4e", 0.4146, 0.698, 0.9927], ["O", "4e", 0.4416, 0.132, 0.6999]], "relaxed_in": "r²SCAN", "starting_structure": "a calculated one from the Materials Project"}, "ground_state": {"method": "r²SCAN", "program": "dft", "energy_above_hull_meV_per_atom": 0, "band_gap_eV": 3.2, "magnetic_order": "none"}, "notes_on_the_results": {"notes": ["With 2% less and more volume (steps of 0.02 in ln V), and the shape and atoms relaxed, the pressure changes by +1.76 and −1.55 GPa, which is a bulk modulus of 82.6 GPa. Each 1% of volume changes a by 0.55%, b by 0.24% and c by 0.28%, and the angles too.", "The r²SCAN gap changes by +20 meV when squeezed and by −19 meV when stretched, so dE/d ln V is −0.98 eV and dE/dP is 11.8 meV per GPa.", "The least direct gap changes by +22 meV when squeezed and by −22 meV when stretched, so its dE/d ln V is −1.09 eV and its dE/dP is 13.2 meV per GPa.", "A slope of under 1 eV in the volume is within the method's error, so even its sign is unsure."]}, "run_times": {"this_property": ["r²SCAN relaxation in a fixed cell, 9 runs (44 atoms, 72 k-points): from 45 s (4 steps) to 78 s (5 steps) on 16 vCPUs (AMD EPYC), summing to 9.3 min.", "r²SCAN single point with band energies, 3 runs (44 atoms, 18 k-points, bands at 42 k-points): 23 to 29 s each on 16 vCPUs (AMD EPYC), summing to 75 s.", "Together these used 2.8 vCPU-hours."]}}